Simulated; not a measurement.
{"property": "core-level binding energies and their shifts (XPS)", "surface": "amorphous Si₃N₄ with 4.3 NH₂ and 4.3 NH per nm²", "species": "InMe3 (trimethylindium), after a reaction on the surface. It is split into C2H6In (bonded to the surface's N) and CH3 (bonded to the surface's Si). Within the adsorbate 1 In–C bond opened. Within the slab 2 Si–N bonds opened and 1 Si–N bond formed.", "structure_from": "r²SCAN+rVV10 in our DFT code relaxed it, after a search with a learned potential. That search was for the whole adsorbate and met this product on the way, so other products may lie lower, and the barrier to it wasn't calculated. In that functional it lies at -2.53 eV from the clean slab and the free adsorbate.", "series": ["Core levels of the products of the adsorption of the compounds MMe3 on amorphous Si₃N₄ with 4.3 NH₂ and 4.3 NH per nm², changing the central atom M", "Core levels of the products of the adsorption of InMe3 on NHx-ended silicon nitride, changing its form and face"], "slab": "The slab was cut from a glass that learned NEP potentials quenched from the melt, and that r²SCAN+rVV10 relaxed to zero stress. Its lower part is held, and the cut bonds there are capped with H. The learned PET-MAD-S 1.6 annealed both the glass and the slab's top, and r²SCAN+rVV10 then chose among several forms. Here its cell has 31 Si, 46 N, 37 H, In and 3 C in all, on 1.16 nm², which makes 0.86 of the added species per nm². This is one patch of 1.2 nm² of one glass, whose sites differ from each other and from other patches'. Its top has tetrahedra that share an edge, which may be unusually reactive. The clean face is metastable, as a rearranged form of a slab of 105 atoms lies about 2.9 eV lower in r²SCAN+rVV10.", "definition": "A binding energy is the energy that takes one electron out of that atom's core shell, with the other electrons relaxed and the nuclei held, as in the main line of an X-ray photoelectron spectrum (XPS). It counts from the clean face's vacuum level, with the substrate's own lines held where they are on the clean face, as spectra are aligned in practice. A measured spectrum counts from the sample's Fermi level, and so lies several eV lower, so it's the distances between the lines here, the substrate's included, that compare with one. A shift is this line less the other, so that a positive one is a higher binding energy. Its initial-state part is the change in the depth of the shell's Kohn–Sham level without a hole, and its final-state part is the rest, which is negative where the hole is better screened. Satellites, multiplets and vibrations are left out.", "method": "Plane-wave PAW DFT in VASP 6.6.1, in r²SCAN, HSE06 and PBEsol, all on that one structure, with a cutoff of 450 eV, real-space projectors, Gaussian smearing of 0.05 eV, the Γ point, and the Coulomb kernel cut off across the vacuum. The PAW files are Si_GW, N_GW, H, In_d and C. Each energy is the difference of two self-consistent total energies, with and without the hole (ΔSCF). The hole is spherical and has no spin, and the rest of the core is frozen. The runs have no spin. The electron leaves the slab. Our own classical correction turns the thin slab, with a hole in every cell, into a thick solid with one hole. It treats the hole as a charge in a layered dielectric (after Komsa and Pasquarello, Phys. Rev. Lett. 110, 095505, 2013), whose permittivity is the slab's own answer to a field in r²SCAN. With a hole the bands' fillings are held, with few or no empty bands, so VASP's warnings of too few bands and of their order are expected. The energy is minimised until a step gains under 3 meV, or for at most 16 steps (twice, if those still gain over 30), in PBEsol from the ground state's orbitals, and then in each other functional from the last one's. That aims at the state which grows out of the ground state, though where the hole pulls an empty level down, electrons can drift into it. Charges are Bader's, from critic2, and count the hole's own. They're only a rough guide to a shift, since a hole makes its atom's basin swell, and the border between two atoms of one element moves easily. So a species' gain of Bader electrons overstates what the hole draws from the slab, most of all where its atom is bonded to the surface. A bond here is a distance within about 0.4 Å of the sum of two covalent radii.", "scale": "The calculation gives only differences, so each functional is made to match one measured line of each element, which no shift depends on: In 3d5/2 at 443.9 eV from the Fermi level in indium (as given by the X-Ray Data Booklet), with HSE06 made to match r²SCAN on InMe3 gas instead; C 1s at 290.84 eV in CH4 gas (as given by Wang and Chong, 2025); Si 2p3/2 at 107.1 eV in SiH4 gas (our estimate from the 107.3 eV that Ozaki et al., 2016 give for Si 2p, which we take for the doublet's centre); N 1s at 405.52 eV in NH3 gas (as given by Jana and Herbert, 2023). ", "known_errors": "Our lab check was on OH, water and small molecules on oxides, half of them on TiO₂. r²SCAN missed 14 measured shifts between two lines of one element in one sample by 0.30 eV on average, or 11% of their mean size (HSE06 by 0.31 eV and PBEsol by 0.29 eV), and by 1.1 at most, and had the right sign in 14 of the 14 of 0.2 eV or more. It missed 4 distances between lines of unlike elements by 0.34 eV on average, or 0.16% (HSE06 by 0.26 eV and PBEsol by 0.53 eV), and by 0.5 at most. That met our own marks. It had no case like this one, with such a species on this sort of substrate, so these values' errors may be larger. The scale of In is set in a metallic crystal, and carries over to other materials less well. On such scales r²SCAN's binding energies of gases were off from measurements by -0.1 to +0.1 eV for Sn, -1.2 to -0.3 eV for Ti, -1.1 to -0.3 eV for Cr, +0.3 to +0.4 eV for Fe and +0.2 to +0.9 eV for Co (at most 0.3%), and no other element was tested. A distance between such a line and another element's has that error too, and shifts between like compounds should be surer. On the molecules by which we chose the PAW files, r²SCAN's shifts differed on average from those of all-electron PySCF, whose whole core relaxes, by 0.04 eV for In (2%; 3 molecules; 0.08 eV in the final-state part alone), 0.05 eV for C (1%; 10 molecules; 0.03 eV in the final-state part alone), 0.18 eV for Si (7%; 6 molecules; 0.11 eV in the final-state part alone) and 0.04 eV for N (1%; 8 molecules; 0.02 eV in the final-state part alone). In tests on a few insulators and semiconductors, a line moved by 0.03 eV on average and 0.16 at most with the holes twice as far apart, at the same coverage (21 holes, in PBEsol); by 0.03 eV on average and 0.10 at most with a thicker slab (9 holes, in PBEsol); by 0.01 eV on average and 0.08 at most with a finer k-mesh (15 holes, in PBEsol); by 0.03 eV on average and 0.13 at most with a cutoff of 600 eV and exact projectors (9 holes, in r²SCAN). Between our thin slabs of one compound, the distance of the substrate's own lines from each other varies by up to about 0.4 eV (0.7 in SrTiO₃). No shift of a surface species from a free molecule was checked against measurements, and such a one also has the error of the face's vacuum level. The lines are for this coverage, and include the field of the species in the other cells. In three PBEsol tests outside metals, a quarter of the coverage moved a line by 0.14 to 0.37 eV, or 14 to 27% of the species' change to the vacuum level. A line also depends on its structure: bonds 0.02 Å shorter moved one molecule's Hf 4f by 0.22 eV.", "not_calculated": "The lines of 2 further sorts of atom in or beside the species.", "substrate": {"about": "Its own lines are of a hole on one atom near the clean slab's middle, which is only 5 Å under its outermost atoms, moved by their initial-state shifts to the mean of that element's atoms there.", "binding_energy_eV": {"Si 2p3/2": {"r²SCAN": 105.23, "HSE06": 105.27, "PBEsol": 105.11}, "N 1s": {"r²SCAN": 401.02, "HSE06": 401.07, "PBEsol": 401.17}}, "standard_deviation_of_those_atoms'_levels_in_r²SCAN_eV": {"Si": 0.29, "N": 0.36}, "electronic_permittivity_in_the_slab's_middle_in_r²SCAN": 4.1, "change_of_the_vacuum_level_from_the_clean_face's_in_r²SCAN_eV": -0.02}, "lines": [{"line": "In 3d5/2", "atom": "In1", "which_is": "In in C2H6In, bonded to 2 C, and to 2 N of the surface", "atoms_like_it_with_itself": 1, "bond_lengths_ang": {"C": [2.15, 2.16], "surface N": [2.27, 2.37]}, "height_over_the_clean_face's_outermost_heavy_atom_ang": 0.9, "binding_energy_eV": {"r²SCAN": 449.05, "HSE06": 449.07, "PBEsol": 448.97}, "shifts": [{"from": "free InMe3's In bonded to 3 C", "eV": {"r²SCAN": -1.44, "HSE06": -1.42, "PBEsol": -1.54}, "initial-state_part_in_r²SCAN_eV": -0.24, "final-state_part_in_r²SCAN_eV": -1.2}], "in_r²SCAN": {"bader_charge_without_and_with_the_hole_e": [1.36, 1.73], "species'_gain_of_bader_electrons_with_the_hole": 0.28, "correction_for_the_hole's_images_already_included_eV": 2.68}}, {"line": "C 1s", "atom": "C2", "which_is": "C in CH3, bonded to 3 H, and to Si of the surface", "atoms_like_it_with_itself": 1, "bond_lengths_ang": {"H": [1.09, 1.09, 1.09], "surface Si": [1.87]}, "height_over_the_clean_face's_outermost_heavy_atom_ang": 0.3, "binding_energy_eV": {"r²SCAN": 288.27, "HSE06": 288.31, "PBEsol": 288.31}, "shifts": [{"from": "free InMe3's C bonded to 3 H and In", "eV": {"r²SCAN": -1.08, "HSE06": -1.08, "PBEsol": -1.17}, "initial-state_part_in_r²SCAN_eV": -0.36, "final-state_part_in_r²SCAN_eV": -0.72}], "in_r²SCAN": {"bader_charge_without_and_with_the_hole_e": [-0.73, -1.42], "species'_gain_of_bader_electrons_with_the_hole": 0.22, "correction_for_the_hole's_images_already_included_eV": 2.57}}, {"line": "C 1s", "atom": "C3", "which_is": "C in C2H6In, bonded to 3 H and In", "atoms_like_it_with_itself": 2, "bond_lengths_ang": {"H": [1.09, 1.09, 1.09], "In": [2.15]}, "height_over_the_clean_face's_outermost_heavy_atom_ang": 1.2, "binding_energy_eV": {"r²SCAN": 288.02, "HSE06": 288.06, "PBEsol": 288.08}, "shifts": [{"from": "free InMe3's C bonded to 3 H and In", "eV": {"r²SCAN": -1.33, "HSE06": -1.32, "PBEsol": -1.39}, "initial-state_part_in_r²SCAN_eV": -0.22, "final-state_part_in_r²SCAN_eV": -1.11}], "in_r²SCAN": {"bader_charge_without_and_with_the_hole_e": [-0.36, -1.21], "species'_gain_of_bader_electrons_with_the_hole": 0.18, "range_of_the_like_atoms'_initial-state_shifts_from_this_one_eV": [0.0, 0.1], "correction_for_the_hole's_images_already_included_eV": 2.75}}, {"line": "Si 2p3/2", "atom": "Si4", "which_is": "surface Si bonded to 3 N, and to C of the species", "atoms_like_it_with_itself": 1, "bond_lengths_ang": {"N": [1.73, 1.74, 1.75], "species C": [1.87]}, "height_over_the_clean_face's_outermost_heavy_atom_ang": -1.3, "binding_energy_eV": {"r²SCAN": 105.25, "HSE06": 105.28, "PBEsol": 105.15}, "shifts": [{"from": "the substrate's own line", "eV": {"r²SCAN": 0.01, "HSE06": 0.01, "PBEsol": 0.04}, "initial-state_part_in_r²SCAN_eV": -0.26, "final-state_part_in_r²SCAN_eV": 0.27}], "in_r²SCAN": {"bader_charge_without_and_with_the_hole_e": [3.01, 2.72], "correction_for_the_hole's_images_already_included_eV": 2.4}}, {"line": "N 1s", "atom": "N5", "which_is": "surface N bonded to H and 2 Si, and to In of the species", "atoms_like_it_with_itself": 1, "bond_lengths_ang": {"H": [1.02], "Si": [1.77, 1.86], "species In": [2.27]}, "height_over_the_clean_face's_outermost_heavy_atom_ang": -0.8, "binding_energy_eV": {"r²SCAN": 402.21, "HSE06": 402.26, "PBEsol": 402.29}, "shifts": [{"from": "the substrate's own line", "eV": {"r²SCAN": 1.19, "HSE06": 1.19, "PBEsol": 1.13}, "initial-state_part_in_r²SCAN_eV": 1.12, "final-state_part_in_r²SCAN_eV": 0.07}], "in_r²SCAN": {"bader_charge_without_and_with_the_hole_e": [-1.89, -1.54], "correction_for_the_hole's_images_already_included_eV": 2.44}}, {"line": "N 1s", "atom": "N6", "which_is": "surface N bonded to 2 H and Si, and to In of the species", "atoms_like_it_with_itself": 1, "bond_lengths_ang": {"H": [1.02, 1.02], "Si": [1.78], "species In": [2.37]}, "hydrogen_bonds": ["donated to N, 2.36 Å from the H"], "height_over_the_clean_face's_outermost_heavy_atom_ang": 0.1, "binding_energy_eV": {"r²SCAN": 403.64, "HSE06": 403.7, "PBEsol": 403.6}, "shifts": [{"from": "the substrate's own line", "eV": {"r²SCAN": 2.62, "HSE06": 2.62, "PBEsol": 2.43}, "initial-state_part_in_r²SCAN_eV": 2.02, "final-state_part_in_r²SCAN_eV": 0.6}], "in_r²SCAN": {"bader_charge_without_and_with_the_hole_e": [-1.56, -1.42], "correction_for_the_hole's_images_already_included_eV": 2.54}}, {"line": "Si 2p3/2", "atom": "Si7", "which_is": "surface Si bonded to 4 N", "atoms_like_it_with_itself": 1, "bond_lengths_ang": {"N": [1.71, 1.73, 1.75, 1.79]}, "height_over_the_clean_face's_outermost_heavy_atom_ang": -3.5, "binding_energy_eV": {"r²SCAN": 105.22, "HSE06": 105.26, "PBEsol": 105.09}, "shifts": [{"from": "the substrate's own line", "eV": {"r²SCAN": -0.02, "HSE06": -0.01, "PBEsol": -0.02}, "initial-state_part_in_r²SCAN_eV": 0.01, "final-state_part_in_r²SCAN_eV": -0.03}], "in_r²SCAN": {"bader_charge_without_and_with_the_hole_e": [3.06, 2.97], "correction_for_the_hole's_images_already_included_eV": 2.23}}], "agreement_of_the_functionals": {"shifts_whose_sign_they_agree_on": 5, "shifts_whose_sign_they_disagree_on": 0, "other_shifts_within_0.1_eV_of_zero_in_one_or_more": 2, "their_mean_span": "0.08 eV, or 7% of the shifts' mean size"}, "clean_face's_top_atoms'_binding_energies_in_r²SCAN_eV": ["N bonded to 2 H and Si, 1.0 Å deep: 402.50", "Si bonded to 4 N, 2.6 Å deep: 105.38", "N bonded to H and 2 Si, 2.2 Å deep: 401.38", "N bonded to 3 Si, 3.2 Å deep: 400.43", "N bonded to 3 Si, 3.0 Å deep: 401.13"], "structure": {"about": "In Å, with z along the outward normal. The atoms with lines are numbered, and the rest of the species and the slab's nearest atoms follow.", "cell_ang": [[10.728, 0.0, 0.0], [0.593, 10.854, 0.0], [0.0, 0.0, 22.0]], "atoms": ["In1 0.00 0.00 0.00", "C2 -5.51 1.05 -0.56", "C3 -2.08 0.38 0.37", "Si4 -4.97 1.87 -2.15", "N5 0.30 -1.49 -1.68", "N6 0.63 2.14 -0.80", "Si7 -3.14 1.16 -4.41", "C 1.72 -0.48 1.22", "H 2.00 0.34 1.87", "H 2.56 -0.70 0.56", "H 1.52 -1.35 1.85", "H -2.63 -0.56 0.40", "H -2.47 0.97 -0.46", "H -2.23 0.92 1.31", "H -5.00 1.51 0.29", "H -5.26 -0.01 -0.52", "H -6.59 1.15 -0.40", "H 0.57 -2.35 -1.20", "H 1.39 2.42 -0.19", "H -0.13 2.80 -0.68", "N -3.57 1.04 -2.75", "N -4.42 0.56 -5.41", "N -4.72 3.54 -1.73", "N -1.87 0.34 -5.30", "N -6.27 1.88 -3.32", "Si 1.42 -0.88 -2.89", "Si 1.17 2.03 -2.49", "N -2.76 2.90 -4.49", "Si -0.89 -1.69 -3.09", "H -5.89 -1.12 -2.14", "H -3.36 0.09 -2.38", "H -4.63 3.71 -0.73", "H -3.95 4.02 -2.19", "H -2.29 3.20 -1.36", "N 0.14 -0.56 -3.96", "N 2.16 0.59 -2.34", "Si -4.15 1.20 -6.99", "N -0.31 1.99 -3.43", "N -0.33 -3.16 -3.86", "Si -0.35 0.87 -4.78", "N 2.33 -2.21 -3.57"]}, "run_times": ["the ground state of a slab in VASP, in PBEsol and then r²SCAN and then HSE06, with its answer to a field (118 atoms): 1,185 s on 16 vCPUs (Intel Xeon).", "a core hole of a slab in VASP, in PBEsol and then r²SCAN and then HSE06, 7 runs (118 atoms): 294 to 541 s each on 16 vCPUs (AMD EPYC)."]}